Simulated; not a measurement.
{"formula": "Ba2Ag2ZnO2Se2", "space_group": "I4/mmm", "property": "lattice thermal conductivity", "of": {"temperature_K": 300}, "method": {"name": "harmonic phonons by finite displacements in r²SCAN", "program": "Our DFT code for the forces and phonopy 4.13 for the interpolation, with our own scripts for the force constants and sums", "known_error": "In our tests of r²SCAN, 11 of 136 crystals with a measured structure had an imaginary mode, and in 7 crystals whose lowest mode was at 20i to 73i cm⁻¹, VASP's lay within 9 cm⁻¹ of it."}, "notes": ["Wavevectors q are in the reciprocal axes of the conventional cell.", "The remaining notes are on the crystal's structure and ground state.", "r²SCAN puts Cu's and Ag's filled d levels too high, so such a compound's gap is typically 0.6 to 1.1 eV too narrow, and can close."], "caution": "The crystal's structure or ground state is in some doubt; see the notes after the results.", "structure": {"cell": {"a": 4.226, "c": 20.275}, "sites": [["Ag", "4d", 0, 0.5, 0.25], ["Ba", "4e", 0, 0, 0.4134], ["Zn", "2a", 0, 0, 0], ["O", "4c", 0, 0.5, 0], ["Se", "4e", 0, 0, 0.1621]], "relaxed_in": "r²SCAN", "starting_structure": "a calculated one from the Open Quantum Materials Database"}, "values": {"conductivity_W_per_m_K": null}, "ground_state": {"method": "r²SCAN", "program": "our DFT code", "energy_above_hull_meV_per_atom": 42, "magnetic_order": "none"}, "notes_on_the_results": {"notes": ["No conductivity was calculated, since the Boltzmann equation needs every phonon to be real.", "There are imaginary modes at 1 of the 4 wavevectors that were calculated. The lowest calculated mode is 293i cm⁻¹ at q = (1/2, 1/2, 0). It has 100% of its kinetic energy on O, and moves the atoms mostly perpendicular to c. O moves furthest. So the crystal would distort at 0 K.", "The remaining notes are on the crystal's structure and ground state.", "Another structure of this formula, one from the Materials Project in space group Cmce, lies 21 meV per atom below the crystal."]}, "run_times": {"this_property": ["Our DFT code, r²SCAN single point (9 atoms, 392 k-points): 21 s on 4 vCPUs (AMD EPYC).", "Our DFT code, r²SCAN single point, 29 runs: from 20 s (9 atoms, 392 k-points) to 2.7 min (18 atoms, 196 k-points) on 16 vCPUs, summing to 19 min.", "Our DFT code, r²SCAN DFPT permittivity and Born charges with their ground state (9 atoms, 128 k-points, 576-point k-mesh for the density and further k-points of its own for the field's response): 46 s on 16 vCPUs (AMD EPYC).", "phonopy, phonon spectrum and thermal properties from given force constants (9 atoms): 3 s on 4 vCPUs (AMD EPYC).", "phonopy, phonon density of states from given force constants (9 atoms): 2 s on 4 vCPUs (AMD EPYC).", "Together these used 5.4 vCPU-hours."]}}